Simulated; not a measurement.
{"formula": "Mn2CuAl3", "space_group": "P4/mmm", "property": "relaxed structure and formation energy", "method": {"name": "r²SCAN", "program": "dft", "known_error": "On magnetic metals in our tests, it missed measured formation enthalpies by 0.08 eV per atom and volumes by 2% on average. Its competing phases and elements may have used any of our builds. Put on one zero, their energies agreed within 0.13 meV per atom in nine of ten, but about one magnetic run in fifty ended in another state."}, "notes": ["A learned potential took the relaxation's first steps, and DFT finished it. No distortion of lower symmetry was looked for, except any that an order of spins or orbitals brings, so the crystal may be unstable against one.", "The hull is built from a list of measured and predicted phases of these elements, in the same method. Most of those were relaxed by a learned potential and then loosely by DFT, which in a few left the potential's cell as it was.", "In our tests the cohesive energies of 22 transition metals missed by 0.4 eV per atom on average, and a compound carries its elements' errors in proportion.", "The states at the Fermi level are averaged over about 0.1 eV.", "A label such as Al1 counts that element's sites, in the structure's order.", "The formation energy is relative to antiferromagnetic δ-Mn (lower in r²SCAN than its usual form), fcc Cu and fcc Al.", "r²SCAN can give a metal moments that are too large, or that the real one lacks, and can choose the wrong order.", "r²SCAN's large moments on Mn made several metals' volumes over 5% too large in our tests."], "values": {"formation_energy_eV_per_atom": -0.295, "energy_above_hull_meV_per_atom": 2, "cohesive_energy_eV_per_atom": 3.82, "band_gap_eV": 0.0, "states_at_fermi_level_per_eV_per_atom": 0.36, "unenhanced_sommerfeld_coefficient_mJ_per_K2_per_mol_of_atoms": 0.84, "density_g_per_cm3": 5.21, "volume_Å3_per_atom": 13.5, "magnetic_order": "antiferromagnetic", "kind_of_order_is_decided_in_this_method": true, "net_moment_μB_per_formula_unit": 0.0, "dimensions_of_bonding": 3, "is_polar": false, "nearest_neighbours_Å": {"Cu–Al": 2.58, "Mn–Al": 2.64}, "neighbours": {"Mn": "8 Al (4 at 2.64 and 4 at 2.66 Å) and 4 Mn at 2.80 Å [cuboctahedron]", "Cu": "8 Al at 2.58 Å and 4 Cu at 2.80 Å [cuboctahedron]", "Al1": "8 Mn at 2.66 Å and 4 Al at 2.80 Å [cuboctahedron]", "Al2": "4 Cu at 2.58 Å, 4 Mn at 2.64 Å and 4 Al at 2.80 Å [cuboctahedron]"}, "shortest_distances_of_other_pairs_Å": {"Mn–Cu": 3.4}, "lowest_mixture_of_other_formulas": [{"formula": "MnCuAl2", "space_group": "P4/mmm", "share_of_atoms": 0.667, "formation_energy_eV_per_atom": -0.283, "structure_is_from": "the Materials Project"}, {"formula": "MnAl", "space_group": "P4/mmm", "share_of_atoms": 0.333, "formation_energy_eV_per_atom": -0.324, "structure_is_from": "the Materials Project"}], "energy_above_that_mixture_meV_per_atom": 2}, "structure": {"cell": {"a": 2.795, "c": 10.367}, "sites": [["Mn", "2g", 0, 0, 0.3284], ["Cu", "1a", 0, 0, 0], ["Al", "1d", 0.5, 0.5, 0.5], ["Al", "2h", 0.5, 0.5, 0.1598]], "relaxed_in": "r²SCAN", "before_relaxation": {"source": "a guess, made by putting other elements into another crystal's structure, and relaxing or resizing it with learned potentials", "space_group": "P4/mmm", "cell": {"a": 2.784, "c": 10.257}, "sites": [["Mn", "2g", 0, 0, 0.3278], ["Cu", "1a", 0, 0, 0], ["Al", "1d", 0.5, 0.5, 0.5], ["Al", "2h", 0.5, 0.5, 0.1597]]}}, "notes_on_the_results": {"notes": ["Another structure of this formula, one from Alexandria in space group Cmmm, lies 8 meV per atom above the crystal.", "The relaxed crystal is itself among the listed phases, one built by analogy with a form of Co₂CuAl₃."]}, "run_times": {"relaxation_and_ground_state": ["The learned potential PET-OMat, first guess at the structure, which DFT may not use (6 atoms): 10 s on 4 vCPUs (AMD EPYC).", "r²SCAN single point, 14 runs: from 7 s (6 atoms, 588 k-points, light settings) to 23 s (6 atoms, 1,176 k-points, spin-polarised) on 4 vCPUs (AMD EPYC), summing to 3.1 min.", "r²SCAN single point, 4 runs (12 atoms, spin-polarised, light settings): from 8 s to 10 s (both of those: 300 k-points) on 16 vCPUs (AMD EPYC), summing to 36 s.", "r²SCAN relaxation, 6 runs (spin-polarised): from 8 s (6 atoms, 484 k-points, 5 steps) to 13 s (6 atoms, 1,176 k-points, 5 steps) on 16 vCPUs, summing to 63 s.", "r²SCAN single point with band energies (6 atoms, 1,176 k-points, bands at 255 k-points, spin-polarised): 16 s on 16 vCPUs (AMD EPYC).", "Together these used 44 vCPU-minutes."]}}